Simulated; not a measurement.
{"formula": "Mo2BC", "space_group": "Cmcm", "property": "sound speeds, the Debye temperature, and rough estimates of the thermal conductivity", "method": {"name": "Christoffel's equation for sound, starting from the crystal as relaxed in vdW-DF-cx", "program": "VASP 6.6.1", "in_general": "The elastic constants, from strained cells in the ground state's own method, give the speeds and the Debye temperature. Cahill's model gives the conductivity of a glass, and Slack's formula a rough one for the crystal, with no scattering calculated and the anharmonicity guessed from Poisson's ratio. In our test on 51 measured crystals, with r²SCAN's elastic constants, Slack's was typically off by a factor of 2.6, either way. The ground state's own program gives the stresses. Our own scripts fit the elastic constants to them, and apply the published formulas."}, "structure": {"cell": {"a": 3.086, "b": 17.399, "c": 3.059}, "sites": [["Mo", "4c", 0, 0.0721, 0.25], ["Mo", "4c", 0, 0.315, 0.25], ["B", "4c", 0, 0.4713, 0.25], ["C", "4c", 0, 0.1916, 0.25]], "relaxed_in": "vdW-DF-cx", "starting_structure": "a calculated one from the Materials Project"}, "values": {"longitudinal_sound_speed_of_a_polycrystal_in_km/s": null, "shear_sound_speed_of_a_polycrystal_in_km/s": null, "Debye_mean_of_the_sound_speeds_in_km/s": null, "highest_sound_speed_in_any_direction_in_km/s": null, "lowest_sound_speed_in_any_direction_in_km/s": null, "acoustic_impedance_of_a_polycrystal_in_MRayl": null, "Debye_temperature_from_the_elastic_constants_in_K": null, "least_lattice_thermal_conductivity_at_300_K_by_Cahill's_model_in_W/(m_K)": null, "lattice_thermal_conductivity_at_300_K_by_Slack's_formula_in_W/(m_K)": null}, "notes_on_the_results": {"notes": ["Sound, from the elastic constants by VASP's vdW-DF-cx: not settled, since a strained cell's calculation failed."]}, "run_times": {"this_calculation": ["The learned potential PET-OMat, finite-difference Hessian to precondition DFT's relaxation (8 atoms): 9 s on 4 vCPUs (AMD EPYC).", "VASP, vdW-DF-cx relaxation in a fixed cell for the elastic constants, unfinished (8 atoms, 22×22×22 k-mesh): 6.0 h on 16 vCPUs (Intel Xeon).", "Together these used 96 vCPU-hours."]}}